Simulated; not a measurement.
{"formula": "KAgCd2Br6", "space_group": "C2/c", "property": "relaxed structure and formation energy", "method": {"name": "r²SCAN+rVV10", "program": "dft"}, "notes": ["A learned potential took the relaxation's first steps, and DFT finished it. No distortion of lower symmetry was looked for, except any that an order of spins or orbitals brings, so the crystal may be unstable against one.", "The hull is built from a list of measured and predicted phases of these elements, in the same method. Most of those were relaxed by a learned potential and then loosely by DFT, which in a few left the potential's cell as it was.", "In our tests the cohesive energies of 22 transition metals missed by 0.4 eV per atom on average, and a compound carries its elements' errors in proportion.", "A label such as Br1 counts that element's sites, in the structure's order.", "The formation energy is relative to bcc K, fcc Ag, hcp Cd and solid Br₂.", "Our list of phases has no other structure of this formula, so none was compared.", "r²SCAN+rVV10 puts Cu's and Ag's filled d levels too high, so such a compound's gap is typically 1 to 2 eV too narrow, and can close."], "structure": {"cell": {"a": 14.432, "b": 12.356, "c": 7.815, "beta": 109.88}, "sites": [["K", "4e", 0, 0.1434, 0.25], ["Ag", "4e", 0, 0.7832, 0.25], ["Cd", "8f", 0.1883, 0.4338, 0.2253], ["Br", "8f", 0.1213, 0.0599, 0.6511], ["Br", "8f", 0.1164, 0.4066, 0.4952], ["Br", "8f", 0.1389, 0.2494, 0.0591]], "relaxed_in": "r²SCAN+rVV10", "before_relaxation": {"source": "a calculated one from the Alexandria database", "space_group": "C2/c", "cell": {"a": 14.657, "b": 13.84, "c": 8.034, "beta": 110.57}, "sites": [["K", "4e", 0, 0.1231, 0.25], ["Ag", "4e", 0, 0.7847, 0.25], ["Cd", "8f", 0.1889, 0.426, 0.2012], ["Br", "8f", 0.1195, 0.0698, 0.6678], ["Br", "8f", 0.1232, 0.4292, 0.4757], ["Br", "8f", 0.128, 0.2535, 0.0681]]}}, "values": {"formation_energy_eV_per_atom": -1.032, "energy_above_hull_meV_per_atom": 93, "cohesive_energy_eV_per_atom": 2.6, "band_gap_eV": 2.39, "gap_is_direct": true, "least_direct_gap_eV": 2.39, "density_g_per_cm3": 4.31, "volume_Å3_per_atom": 32.76, "magnetic_order": "none", "dimensions_of_bonding": 3, "is_polar": false, "nearest_neighbours_Å": {"Ag–Br": 2.59, "Cd–Br": 2.59, "K–Br": 3.16}, "neighbours": {"K": "8 Br (6 at 3.16 to 3.30 and 2 at 3.86 Å)", "Ag": "4 Br (2 at 2.59 and 2 at 2.89 Å) [AgBr₄, with angles of 90, 96, 102 and 162°]", "Cd": "4 Br at 2.59 to 2.67 Å [CdBr₄ tetrahedron, angles 100 to 118°]", "Br1": "1 Cd at 2.59 Å, 1 Ag at 2.89 Å and 2 K at 3.20 and 3.30 Å", "Br2": "2 Cd at 2.63 and 2.67 Å (106° apart) and 1 K at 3.86 Å", "Br3": "1 Ag at 2.59 Å, 1 Cd at 2.60 Å (Ag–Br–Cd 127°) and 1 K at 3.16 Å"}, "lowest_mixture_of_other_formulas": [{"formula": "KCdBr3", "space_group": "Pnma", "share_of_atoms": 0.5, "formation_energy_eV_per_atom": -1.446, "structure_is_by_analogy": true}, {"formula": "CdBr2", "space_group": "P6_3mc", "share_of_atoms": 0.3, "formation_energy_eV_per_atom": -1.048, "structure_is_from": "the Materials Project"}, {"formula": "AgBr", "space_group": "Fm-3m", "share_of_atoms": 0.2, "formation_energy_eV_per_atom": -0.436, "structure_is_from": "the Materials Project"}], "energy_above_that_mixture_meV_per_atom": 93}, "notes_on_the_results": {"notes": ["Through its 4 Br, Ag shares corners with 4 Cd. Through its 4 Br, Cd shares corners with 2 Ag and 2 Cd (Cd–Br–Cd 106°). That count leaves out K.", "No moments survive from a start with parallel spins.", "The band gap is direct, at Γ."], "on_the_method": {"known_error": "On compounds with a large volume per atom in our tests, it missed measured formation enthalpies by 0.06 eV per atom and volumes by 1.7% on average. Its competing phases and elements may have used any of our builds. Put on one zero, their energies agreed within 0.13 meV per atom in nine of ten, but about one magnetic run in fifty ended in another state."}}, "run_times": {"relaxation_and_ground_state": ["The learned potential PET-MAD, first guess at the structure, which DFT may not use (20 atoms): 11 s on 4 vCPUs (AMD EPYC).", "r²SCAN+rVV10 single point, 2 runs (20 atoms): 12 s (18 k-points, spin-polarised) and 16 s (60 k-points) on 16 vCPUs (Intel Xeon).", "r²SCAN+rVV10 relaxation, 2 runs (20 atoms, 18 k-points): 9 s (2 steps) and 30 s (9 steps) on 16 vCPUs (Intel Xeon).", "r²SCAN+rVV10 single point with band energies, 2 runs (20 atoms, 18 k-points): 7 s (bands at 5 k-points) and 25 s (bands at 58 k-points) on 16 vCPUs (Intel Xeon).", "Together these used 27 vCPU-minutes."]}}